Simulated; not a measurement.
{"formula": "KIn(TeO3)2", "space_group": "Pnma", "property": "relaxed structure and formation energy", "method": {"name": "r²SCAN", "program": "our DFT code", "known_error": "On oxides and halides in our tests, it missed measured formation enthalpies by 0.07 eV per atom and volumes by 1% on average. Its competing phases and elements may have used any of our builds. Put on one zero, their energies agreed within 0.13 meV per atom in nine of ten, but about one magnetic run in fifty ended in another state."}, "notes": ["A learned potential took the relaxation's first steps, and DFT finished it. No distortion of lower symmetry was looked for, except any that an order of spins or orbitals brings, so the crystal may be unstable against one.", "The values with spin–orbit coupling rest on a further run, with no atom moved. All the others leave it out. In our tests on six compounds, our DFT code and VASP differed by 0.01 eV per atom on average in the coupling's effect on the formation energy.", "The hull is built from a list of measured and predicted phases of these elements, in the same method. Most of those were relaxed by a learned potential and then loosely by DFT, which in a few left the potential's cell as it was.", "A label such as Te1 counts that element's sites, in the structure's order.", "The formation energy is relative to bcc K, tetragonal In, trigonal Te and O₂ molecules.", "Our list of phases has no other structure of this formula, so none was compared.", "The gap in r²SCAN is typically 20 to 30% too narrow, by our tests."], "structure": {"cell": {"a": 13.387, "b": 5.852, "c": 8.313}, "sites": [["K", "4c", 0.129, 0.25, 0.0024], ["In", "4c", 0.4064, 0.25, 0.7891], ["Te", "4c", 0.1978, 0.25, 0.5122], ["Te", "4c", 0.4255, 0.25, 0.2137], ["O", "4c", 0.3363, 0.25, 0.5531], ["O", "4c", 0.4878, 0.25, 0.012], ["O", "8d", 0.0051, 0.5078, 0.8064], ["O", "8d", 0.2023, 0.005, 0.3676]], "relaxed_in": "r²SCAN", "before_relaxation": {"source": "a measured one from the Crystallography Open Database", "space_group": "Pnma", "cell": {"a": 13.304, "b": 5.834, "c": 8.251}, "sites": [["K", "4c", 0.1306, 0.25, 0.005], ["In", "4c", 0.4074, 0.25, 0.7878], ["Te", "4c", 0.1974, 0.25, 0.5109], ["Te", "4c", 0.4248, 0.25, 0.214], ["O", "4c", 0.3361, 0.25, 0.5518], ["O", "4c", 0.4877, 0.25, 0.0118], ["O", "8d", 0.006, 0.5072, 0.8063], ["O", "8d", 0.2014, 0.0056, 0.3662]]}}, "values": {"formation_energy_eV_per_atom": -1.492, "energy_above_hull_meV_per_atom": 0, "cohesive_energy_eV_per_atom": 3.98, "band_gap_eV": 3.35, "gap_is_direct": true, "least_direct_gap_eV": 3.35, "density_g_per_cm3": 5.15, "volume_Å3_per_atom": 16.28, "magnetic_order": "none", "formation_energy_with_spin_orbit_eV_per_atom": -1.481, "band_gap_with_spin_orbit_eV": 3.34, "least_direct_gap_with_spin_orbit_eV": 3.34, "dimensions_of_bonding": 3, "is_polar": false, "nearest_neighbours_Å": {"Te–O": 1.86, "In–O": 2.15, "K–O": 2.77}, "neighbours": {"K": "10 O (8 at 2.77 to 2.99 and 2 at 3.50 Å) [1 more O at 3.95 Å]", "In": "6 O at 2.15 to 2.18 Å [InO₆ octahedron, angles 86 to 95°]", "Te1 and Te2": "3 O at 1.86 to 1.88 Å [TeO₃ trigonal pyramid]", "O1 and O3": "1 Te at 1.86 to 1.88 Å, 1 In at 2.16 to 2.17 Å (Te–O–In 126 to 133°) and 2 K at 2.77 to 2.99 Å", "O2": "1 Te at 1.87 Å and 1 In at 2.15 Å (Te–O–In 123°)", "O4": "1 Te at 1.87 Å, 1 In at 2.18 Å (Te–O–In 134°) and 2 K at 2.93 and 3.50 Å"}, "shortest_distances_of_other_pairs_Å": {"K–Te": 3.6, "K–In": 3.8}, "lowest_mixture_of_other_formulas": [{"formula": "In2(TeO3)3", "space_group": "Pnma", "share_of_atoms": 0.467, "formation_energy_eV_per_atom": -1.386, "structure_is_from": "the Materials Project"}, {"formula": "K2Te2O5", "space_group": "P2_1/c", "share_of_atoms": 0.45, "formation_energy_eV_per_atom": -1.487, "structure_is_from": "the Materials Project"}, {"formula": "In2O3", "space_group": "Ia-3", "share_of_atoms": 0.083, "formation_energy_eV_per_atom": -1.851, "structure_is_from": "the Materials Project"}], "energy_above_that_mixture_meV_per_atom": -22}, "measured": ["Measured at 298 K: a = 13.304 Å, b = 5.834 Å and c = 8.251 Å (Bae et al., Inorganic Chemistry, 2014; COD 4341255). The relaxed volume is 1.7% larger. In the measured cell, the relaxed fractional coordinates put every atom within 0.03 Å of its measured place.", "Measured: volume 16.01 Å³/atom (298 K, diffraction)."], "notes_on_the_results": {"notes": ["Through its 6 O, In shares corners with 6 Te. Through its 3 O, each Te shares corners with 3 In. That count leaves out K.", "The relaxed crystal is itself among the listed phases, one from the Materials Project, and the Materials Project or the COD lists a sample in its space group.", "No moments survive from a start with parallel spins.", "The band gap is direct, at Γ."]}, "run_times": {"relaxation_and_ground_state": ["The learned potential PET-MAD, first guess at the structure, which DFT may not use (40 atoms): 16 s on 4 vCPUs (AMD EPYC).", "Our DFT code, r²SCAN single point, 2 runs (40 atoms): 11 s (18 k-points, spin-polarised) and 11 s (60 k-points) on 16 vCPUs (AMD EPYC).", "Our DFT code, r²SCAN single point (40 atoms, 12 k-points): 15 s on 4 vCPUs (AMD EPYC).", "Our DFT code, r²SCAN relaxation (40 atoms, 18 k-points, 7 steps): 14 s on 16 vCPUs (AMD EPYC).", "Our DFT code, r²SCAN single point with band energies, 2 runs (40 atoms, 18 k-points): 7 s (bands at 7 k-points) and 24 s (bands at 80 k-points) on 16 vCPUs (AMD EPYC).", "Our DFT code, r²SCAN+SOC single point with band energies (40 atoms, 12 k-points, bands at 13 k-points): 37 s on 16 vCPUs (AMD EPYC).", "Together these used 30 vCPU-minutes."]}}